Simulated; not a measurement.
{"formula": "BaPdInGe2", "space_group": "I4mm", "property": "orbital make-up of the electronic states", "method": {"name": "r²SCAN, with Löwdin's projections of the states", "program": "our DFT code", "known_error": "In our tests on 61 crystals, our DFT code and VASP agreed within 0.05 eV on a centre and 1 point on a share nine times in ten, but another choice of orbitals often changes a share by 10 to 60% of itself, and typically moves a centre by 0.1 eV, or by 0.3 for an early metal's d and 0.7 for a metal's p."}, "notes": ["Our DFT code projects the states on free atoms' orbitals, made orthogonal by Löwdin's method, and our own script averages over energy, so counts and shares are approximate.", "A shell's centre is the mean energy of the middle 80% of its filled states, over all its element's atoms, and its marks are the means around their 10% and 90% points. Its count includes its share of the bonds, so a formally empty shell has one too.", "Energies are from the Fermi level, and states are counted down to −12 eV, or −17 for Ba 5p, In 5s, In 5p, Ge 4s and Ge 4p. A shell may have gaps between its marks, so its centre is a mean and needn't be a level. Weight in a distant band can pull a mark far out, and the centre too.", "Densities of states are of both spins, and are converged to about 5%, except beside narrow peaks and in dips. Those at the Fermi level are averaged over about 0.1 eV, so beside a steep edge they take in its tail.", "The rest of the states lies in shells that aren't named, such as most elements' outer s, or in no orbital, as between the atoms. Most metals' empty p shells aren't projected on, so their neighbours' counts and shares take in part of that weight.", "The empty d shell of Ba is projected on for the shares, and not for the counts.", "The d shell of Ba is wide enough to take in part of the neighbours' states, so its weight at the Fermi level can be too high.", "These states are calculated without spin–orbit coupling, which would split Ba 5p and In 5p."], "values": {"filled_shells": {"Ba 5p": {"electrons_per_atom": 5.9, "centre_eV": -13.47, "lower_mark_eV": -13.6, "upper_mark_eV": -12.5}, "Pd 4d": {"electrons_per_atom": 9.3, "centre_eV": -3.39, "lower_mark_eV": -4.6, "upper_mark_eV": -2.0}, "In 5s": {"electrons_per_atom": 1.3, "centre_eV": -5.28, "lower_mark_eV": -9.3, "upper_mark_eV": -1.8}, "In 5p": {"electrons_per_atom": 2.2, "centre_eV": -3.16, "lower_mark_eV": -10.1, "upper_mark_eV": -0.5}, "Ge 4s": {"electrons_per_atom": 1.6, "centre_eV": -8.13, "lower_mark_eV": -10.1, "upper_mark_eV": -2.7}, "Ge 4p": {"electrons_per_atom": 2.9, "centre_eV": -2.66, "lower_mark_eV": -6.6, "upper_mark_eV": -0.6}}, "states_at_the_fermi_level_per_eV_per_atom": 0.34, "mean_states_per_eV_per_atom_in_ranges_from_the_fermi_level": {"−1.5 to 0 eV": 0.52, "−0.3 to 0 eV": 0.29, "0 to 0.3 eV": 0.43, "0 to 1.5 eV": 0.31}, "shares_at_the_fermi_level_percent": {"Ge 4p": 37, "Ba 5d": 20, "In 5p": 19, "Pd 4d": 12, "Ge 4s": 5, "In 5s": 3, "the rest": 5}, "states_at_the_fermi_level_per_eV_per_atom_of_its_element": {"Ba 5d": 0.33, "Pd 4d": 0.2, "In 5s": 0.054, "In 5p": 0.32, "Ge 4s": 0.042, "Ge 4p": 0.31}}, "structure": {"cell": {"a": 4.703, "c": 10.706}, "sites": [["Ba", "2a", 0, 0, 0], ["Pd", "2a", 0, 0, 0.3488], ["In", "2a", 0, 0, 0.6053], ["Ge", "4b", 0, 0.5, 0.2573]], "relaxed_in": "r²SCAN", "starting_structure": "a calculated one from the Open Quantum Materials Database"}, "ground_state": {"method": "r²SCAN", "program": "our DFT code", "energy_above_hull_meV_per_atom": 51, "magnetic_order": "none"}, "notes_on_the_results": {"notes": ["Within 1.5 eV of the Fermi level the density of states, per eV and atom and averaged over about 0.1 eV, is highest (0.67) at −1.25 eV. Within 1.5 eV of the Fermi level it is lowest (0.22) at +1.25 eV."]}, "run_times": {"this_property": ["Our DFT code, r²SCAN single point with density of states, 2 runs (5 atoms, 8×8×8 k-mesh, 15×15×15 k-mesh for the density of states): 60 to 61 s each on 4 vCPUs (AMD EPYC).", "Of these, the runs added for the analysis of the shells (methods run: r²SCAN) used 4.1 vCPU-minutes.", "Of these, the runs added for the analysis of the Fermi level (methods run: r²SCAN) used 4.0 vCPU-minutes.", "A calculation may also rest on runs that weren't added for it."]}}